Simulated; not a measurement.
{"formula": "Sr3MgRe2N6", "space_group": "P-3m1", "property": "spin–orbit splittings at the band edges", "method": {"name": "r²SCAN with spin–orbit coupling", "program": "dft", "known_error": "In our tests on 11 semiconductors with no atom heavier than tellurium, r²SCAN's split-off energies were typically 5% under the measured ones (in Carrier and Wei, arXiv:cond-mat/0403409), while its gaps are usually too narrow, and its spin splittings have had only one test against measurement (Sakano et al., arXiv:1205.3005)."}, "notes": ["The bands, and so the gap, were made self-consistent with spin–orbit coupling, with no atom moved.", "The crystal has an inversion, which with time reversal keeps every level twofold, so no band's spins are split.", "The remaining notes are on the crystal's structure and ground state.", "The gap in r²SCAN is typically 20 to 30% too narrow, by our tests."], "values": {"r²SCAN_gap_without_the_coupling_eV": 1.45, "r²SCAN_gap_with_the_coupling_eV": 1.4, "valence_top_at": "Γ", "conduction_bottom_at": "A", "valence_spin_splitting_meV": 0, "valence_spin_splitting_coefficient_α_eV_Å": 0, "conduction_spin_splitting_meV": 0, "conduction_spin_splitting_coefficient_α_eV_Å": 0}, "structure": {"cell": {"a": 5.977, "c": 6.718}, "sites": [["Sr", "1a", 0, 0, 0], ["Sr", "2d", "1/3", "2/3", 0.302], ["Mg", "1b", 0, 0, 0.5], ["Re", "2d", "1/3", "2/3", 0.768], ["N", "6i", 0.1666, 0.8334, 0.7054]], "relaxed_in": "r²SCAN", "starting_structure": "a calculated one from the Alexandria database"}, "ground_state": {"method": "r²SCAN", "program": "dft", "energy_above_hull_meV_per_atom": 0, "magnetic_order": "none"}, "notes_on_the_results": {"notes": ["Without the coupling, neither edge is a threefold level that lies clear of the other bands, so no split-off energy is given."]}, "run_times": {"this_property": ["r²SCAN+SOC single point with band energies (12 atoms, 4×4×4 k-mesh, with a search for the band edges over many further k-points): 10 s on 16 vCPUs (AMD EPYC)."]}}